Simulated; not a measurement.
{"formula": "CuAgAu2", "space_group": "P4/mmm", "property": "optical response and colour of a metal", "method": {"name": "r²SCAN", "program": "dft", "known_error": "In our tests on 21 metals, its reflectance near 633 nm missed the measured one by 4 percentage points in the median, but by 19 to 28 in copper, TiN and AuAl₂, and in an earlier test by 38 in VN."}, "notes": ["The spectrum is that of independent particles, without local fields or spin–orbit coupling. The free electrons' damping isn't calculated, but taken as 0.1 eV. The transitions between bands are smeared by 0.1 eV, and their lifetimes, which would smooth peaks and dips, are left out.", "A reflectance is a flat surface's at normal incidence, and the colour is that of its mirror reflection in daylight. They and ε are means over polarisations. The film is free-standing and has that mean ε, and the sunlight is AM1.5G. The sphere is far smaller than the wavelength, and a value for a range is a mean over photon energy.", "r²SCAN puts the filled d bands of Cu, Ag and Au too high, so any transitions from them begin too low, in a true metal by some tenths of an eV.", "The lowest plasmon is taken as the first energy at which ε₁ rises through zero with an ε₂ under 2, or under 5 if that zero is sharp."], "values": {"unscreened_plasma_energy_of_free_electrons_eV": 8.48, "least_unscreened_plasma_energy_over_polarisations_eV": 7.68, "polarisation_of_plasmon_and_onset": "across c", "lowest_plasmon_eV": null, "interband_onset_eV": null, "reflectance_percent": {"450 nm": 48, "550 nm": 64, "633 nm": 81, "650 nm": 85}, "permittivity_at_633_nm": {"ε1": -11, "ε2": 4.4}, "interband_ε2": {"0.5 eV": 26, "0.75 eV": 20, "1 eV": 11, "1.25 eV": 5.2, "1.5 eV": 2.7, "2 eV": 3.9, "3 eV": 7.4, "5 eV": 4.6}, "plasmonic_quality_−ε1/ε2_at_633_nm": 2.5, "colour_CIELAB": {"L*": 85, "a*": 6, "b*": 16, "C*": 17}, "sunlight_absorbed_by_an_opaque_piece_percent": 20, "daylight_through_a_10_nm_film_percent": 50, "width_of_hyperbolic_range_eV": 0.0, "absorption_of_a_small_sphere_in_water_um2_per_um3": {"400 to 700 nm": 31, "700 to 1350 nm": 1.0}, "mean_interband_ε2_from_800_to_2500_nm": 13}, "structure": {"cell": {"a": 2.892, "c": 7.627}, "sites": [["Cu", "1a", 0, 0, 0], ["Ag", "1b", 0, 0, 0.5], ["Au", "2h", 0.5, 0.5, 0.2261]], "relaxed_in": "r²SCAN", "starting_structure": "a calculated one from the Alexandria database"}, "ground_state": {"method": "r²SCAN", "program": "dft", "energy_above_hull_meV_per_atom": 0, "magnetic_order": "none"}, "notes_on_the_results": {"notes": ["The free electrons' plasma energy is 8.48 eV (8.9 across c and 7.7 along c). The plasmon is given for light polarised across c, where the crystal conducts best. That polarisation's ε₁ first rises through zero at 6.49 eV, but with an ε₂ of 3.4 that is too damped to count as a plasmon. With such a loss a zero counts only if its width is under a fifth of its energy, and this one's width is more than that energy. That polarisation has no plasmon up to 23 eV.", "Up to 8 eV, the mean ε₂ of the transitions between bands has a local peak of 8.1 at 3.2 eV. For light polarised across c, the ε₂ of the transitions between bands is already over 1 at 0.3 eV, the lowest energy that is looked at, so no onset is given.", "At 633 nm, depending on the polarisation, it reflects 82% across c and 79% along c, a contrast of 4 points by the unrounded values.", "The absorption of a small sphere of it in water has no strong, clear peak between 0.5 and 5 eV, but rises to 79 μm² per μm³ by 5 eV. The sphere's plasmon needs ε₁ near −3.5 and a small ε₂.", "From 6.02 eV to 6.49 eV, ε₁ is negative for one polarisation and positive for another, and that is the widest of several such stretches. But to count as hyperbolic it has to be larger in size than ε₂ in both, and no such range is 0.05 eV wide. Within that stretch it comes nearest at 6.21 eV, where ε is −0.17 + 3.6i across c and 0.17 + 3.6i along c.", "The remaining notes are on the crystal's structure and ground state.", "The crystal's relaxation began in space group Pmmm with 4 atoms in the primitive cell, and ended within 0.03 Å of the higher symmetry of space group P4/mmm."]}, "run_times": {"this_property": ["r²SCAN single point with independent-particle optics (4 atoms, 968 k-points, 484-point k-mesh for the optics, 60 bands, k·p interpolation between the k-points): 33 s on 4 vCPUs (AMD EPYC)."]}}